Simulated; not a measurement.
{"formula": "LiTl2CuS2", "space_group": "Ibam", "property": "spin–orbit splittings at the band edges", "method": {"name": "r²SCAN with spin–orbit coupling", "program": "dft", "known_error": "In our tests on 11 semiconductors with no atom heavier than tellurium, r²SCAN's split-off energies were typically 5% under the measured ones (in Carrier and Wei, arXiv:cond-mat/0403409), while its gaps are usually too narrow, and its spin splittings have had only one test against measurement (Sakano et al., arXiv:1205.3005)."}, "notes": ["The bands, and so the gap, were made self-consistent with spin–orbit coupling, with no atom moved.", "The crystal has an inversion, which with time reversal keeps every level twofold, so no band's spins are split.", "Coordinates of k are in the reciprocal axes of the conventional cell.", "The remaining notes are on the crystal's structure and ground state.", "r²SCAN+rVV10 puts Cu's and Ag's filled d levels too high, so such a compound's gap is typically 0.6 to 1.1 eV too narrow, and can close.", "With spin–orbit coupling a gap in r²SCAN+rVV10 is usually too narrow, so it needn't be nearer the real one than the gap without."], "structure": {"cell": {"a": 5.528, "b": 16.52, "c": 5.466}, "sites": [["Li", "4a", 0, 0, 0.25], ["Tl", "8j", 0.2461, 0.3291, 0], ["Cu", "4b", 0.5, 0, 0.25], ["S", "8j", 0.2474, 0.5849, 0]], "relaxed_in": "r²SCAN+rVV10", "starting_structure": "a calculated one from the Alexandria database"}, "values": {"r²SCAN_gap_without_the_coupling_eV": 0.59, "r²SCAN_gap_with_the_coupling_eV": 0.48, "valence_top_at": "near k = (0, 0.99, 0.28)", "conduction_bottom_at": "near k = (0.24, 0.01, 0)", "valence_spin_splitting_meV": 0, "valence_spin_splitting_coefficient_α_eV_Å": 0, "conduction_spin_splitting_meV": 0, "conduction_spin_splitting_coefficient_α_eV_Å": 0}, "ground_state": {"method": "r²SCAN+rVV10", "program": "dft", "energy_above_hull_meV_per_atom": 21, "magnetic_order": "none"}, "notes_on_the_results": {"notes": ["Without the coupling, neither edge is a threefold level that lies clear of the other bands, so no split-off energy is given."]}, "run_times": {"this_property": ["r²SCAN single point, 2 runs (12 atoms): 12 s (36 k-points) and 21 s (147 k-points) on 4 vCPUs (Intel Xeon).", "r²SCAN single point with band energies (12 atoms, 120 k-points, bands at 108 k-points): 14 s on 16 vCPUs (Intel Xeon).", "r²SCAN single point with band energies, 2 runs (12 atoms, 120 k-points): 21 s (bands at 26 k-points) and 24 s (bands at 39 k-points) on 4 vCPUs (Intel Xeon).", "r²SCAN+SOC single point with band energies (12 atoms, 64 k-points, with a search for the band edges over many further k-points): 22 s on 16 vCPUs (Intel Xeon).", "Together these used 15 vCPU-minutes."]}}